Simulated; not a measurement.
{"fragment": "NH2", "formula": "H2N", "covered_by": "(Cp)*, 3 in the cell, or 1.8 a nm²", "abbreviations": {"Cp": "cyclopentadienyl, C5H5"}, "face": "Ru(10-15)", "about": "Part of a network of reactions for the thermal atomic layer deposition of Ru on itself. The slab was cut from the crystal at rev-vdW-DF2's lattice (a = 2.711, c = 4.276 Å), and is 7.2 Å thick, with its lowest 50% of atoms held. It has narrow (0001) terraces, between steps of both close-packed sorts. In rev-vdW-DF2's tests of this slab with Cl, CO and an adatom, a finer k-mesh than the energies' moved an energy of adsorption by up to 0.01 eV (0.6%), a wider cell (where the site was the same) by 0.01 eV (0.6%), and more held layers by 0.13 eV (7.0%), where the percentages are of those energies' mean size.", "method": "Plane-wave PAW DFT in our DFT code. rev-vdW-DF2 made the structures and vibrations, from starts that learned potentials proposed, and r²SCAN+rVV10, optB88-vdW and RPBE are single points on those structures. optB88-vdW is close kin to rev-vdW-DF2, so their agreement shows little. RPBE has no dispersion, so it binds large fragments too weakly, to the slab and to each other. A star marks what is adsorbed. Energies are electronic, with no zero-point energy unless they say so. PET-MAD ran with D3 dispersion. The slab is Ru100, with its lowest 50 atoms held, in a cell of 1.69 nm² by 22.5 Å, with a dipole correction. Its k-mesh is 2×2 shifted for structures and 2×2 shifted for energies, which are extrapolated from a Gaussian smearing of 0.2 eV. Each energy had a search for lower electronic states. rev-vdW-DF2's also tested for a magnet, and the other methods have spin only where it found one. In a bond or a structure the slab's atoms are marked (s) and the layer's (l), and z is from the slab's highest atom under the layer alone. Atoms count as bonded within 1.22 times the sum of their covalent radii plus 0.1 Å, and hollows of different stacking aren't told apart. Wavenumbers are with the slab held still, so by the reduced mass the stretch of a bond to one of its atoms is too low, by up to about half where that atom is much the lighter. The layer is held still too, so the stretch of a heavy atom's bond to one of its light atoms can be several times too low. The layer's copies are spectators, and whatever the equation names is added to them. Every structure has that same count, which stay whole on the slab but are arranged anew, and its energy is taken against the layer alone, as its own search arranged it, which needn't be the lowest way. What is added can squeeze the spectators into the rest of a small cell, which can cost more than on a wide face at this coverage. Only a metal atom that is added, bare or in a complex, may bond to spectators, and not if one of its ligands is their like. Any other bond to one counts as another species, and so as another step. Whether such a layer would form, or last at a process's temperature, isn't tested here.", "the_layer_alone_in_rev-vdW-DF2": {"copies_by_their_bonds": {"C to 1 Ru (×4); C to 2 Ru": 2, "C to 1 Ru (×5)": 1}}, "known_errors": ["Against 9 binding energies of H, O and small molecules on Ru, Rh and Ir, derived from measurements, the mean absolute error was 0.33 eV (29% of the mean size) in rev-vdW-DF2, 0.49 (43%) in r²SCAN+rVV10, 0.33 (29%) in optB88-vdW and 0.29 (25%) in RPBE. In rev-vdW-DF2, all of them were too strong. RPBE's error is mostly that of NH₃ and two alkanes, which it binds too weakly or not at all. In rev-vdW-DF2, 7 differences between them of over 0.2 eV (0.61 on average) were 25% off, and 100% had the right sign. So rev-vdW-DF2 missed our pass mark (0.2 eV and 25%, with differences under 50% off and 85% right in sign). Trends between faces are barely tested. No measured case had a halogen, a precursor or a large ligand, or was on Mo or a compound.", "That check is of clean faces. Among spectators only two values were checked, water's binding among O on Ru and CO's barrier to burning among O on Rh (with 0.44 of a layer, against the measured 0.5), and the mean absolute error was 0.18 eV (20% of the mean size) in rev-vdW-DF2, 0.33 (37%) in r²SCAN+rVV10, 0.18 (21%) in optB88-vdW and 0.27 (30%) in RPBE. These are too few for a pass.", "A lower arrangement may exist. A fragment that is no step's reactant has seldom had such a start.", "Of 161 random states and tops on covered faces, a search twice as long from another seed found one lower by over 0.1 eV for 29 (18%), by 1.12 eV at most, and only a higher one for 25. It found one for 1 of the 2 that had none.", "In 14 random cases with no spin in the narrower cells, VASP's r²SCAN+rVV10 gave the saddles' heights over their two ends within 0.008 eV of this program's on average (1.0% of their mean size), and 0.04 eV at worst."], "search": "The learned potential PET-MAD relaxed 66 starts, and then 32 changes to the lowest. Some were set aside, as a spectator broke up (5 starts); it bonded to a spectator (3 starts). Another learned potential relaxed the lowest again. DFT relaxed 4 of the proposed structures.", "reaction": "NH3(g) → NH2* + 0.5 H2(g)", "its_energy_eV": {"covered": {"rev-vdW-DF2": -1.1, "r²SCAN+rVV10": -1.2, "optB88-vdW": -1.11, "RPBE": -0.6, "range": "0.60 eV, 60% of their mean size (0.10 eV without RPBE)", "signs": "agree"}, "clean": {"rev-vdW-DF2": -1.28, "r²SCAN+rVV10": -1.37, "optB88-vdW": -1.29, "RPBE": -0.83}}, "rise_from_the_clean_face_eV": {"rev-vdW-DF2": 0.18, "r²SCAN+rVV10": 0.17, "optB88-vdW": 0.17, "RPBE": 0.23, "range": "0.06 eV, 32% of their mean size (0.01 eV without RPBE)", "signs": "agree"}, "in_rev-vdW-DF2": {"bonded": "N to 2 Ru", "bonded_on_the_clean_face": "N to 2 Ru", "bonds_to_the_slab_Å": {"N1–Ru(s)": [2.08, 2.09]}, "own_bonds_Å": {"N1–H2": 1.02, "N1–H3": 1.02}, "bader_charge_e": -0.36, "bader_charges_e": {"N1": -1.08, "H2": 0.36, "H3": 0.36}, "work_function_eV": {"the_layer_alone": 3.99, "with_it": 3.8}, "wavenumbers_cm-1": "105 347 452 574 674 693 1465 3347 3438", "to_the_nearest_spectators_Å": ["H2–H(l) 3.42", "N1–H(l) 3.64", "H2–H(l) 4.08"], "structure_Å": "N1 0.00 0.00 1.55; H2 -0.80 -0.43 2.02; H3 0.64 0.37 2.26; Ru(s) -0.53 1.33 0.04; Ru(s) 0.81 -1.18 0.03; H(l) -3.61 1.45 1.51; H(l) 2.51 -2.48 2.45; H(l) -1.96 -4.35 2.18"}, "notes": ["Some of the clean face's values are from a cell of another width."], "run_times": ["a search for a fragment's layers with the learned potential PET-MAD (200 atoms): 5,025 s on 16 vCPUs (AMD EPYC).", "anneals by molecular dynamics, and relaxations with a learned potential, and not DFT (130 atoms): 131 s on one shared H100.", "relaxations with a learned potential, and not DFT, 2 runs (130 to 133 atoms): 1 to 2 s each on one shared H100.", "rev-vdW-DF2 relaxation of a slab in our DFT code, 8 runs (130 to 133 atoms): 337 to 1,435 s each on 16 vCPUs (AMD EPYC, Intel Xeon).", "rev-vdW-DF2 single point on a slab in our DFT code, with a search for lower electronic states, 4 runs (130 to 133 atoms): 76 to 995 s each on 16 vCPUs (AMD EPYC, Intel Xeon).", "a search for a fragment's poses with the learned potential PET-MAD (103 atoms): 119 s on 16 vCPUs (AMD EPYC).", "a search for a fragment's poses among spectators with the learned potential PET-MAD (133 atoms): 476 s on 16 vCPUs (Intel Xeon).", "r²SCAN+rVV10 single point on a slab in our DFT code, with a search for lower electronic states, 2 runs (130 to 133 atoms): 452 to 1,019 s each on 16 vCPUs (Intel Xeon).", "optB88-vdW single point on a slab in our DFT code, with a search for lower electronic states, 2 runs (130 to 133 atoms): 98 to 127 s each on 16 vCPUs (AMD EPYC).", "RPBE single point on a slab in our DFT code, with a search for lower electronic states, 2 runs (130 to 133 atoms): 88 to 100 s each on 16 vCPUs (Intel Xeon).", "rev-vdW-DF2 force constants of an adsorbate by finite differences in our DFT code (133 atoms): 950 s on 16 vCPUs (Intel Xeon)."]}